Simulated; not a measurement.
{"formula": "CuGeSe3", "space_group": "C2/m", "property": "band gap", "method": {"name": "HSE06, without phonons or spin–orbit coupling", "program": "dft", "known_error": "In our tests HSE06 closed several narrow gaps, of up to 0.3 eV, and an optical one of 0.75 eV. A zero can also be false where the real crystal has a lower symmetry."}, "notes": ["The calculation keeps the crystal's symmetry, so it could miss a gap that needs orbitals or charges to order, or atoms to pair."], "structure": {"cell": {"a": 12.863, "b": 3.616, "c": 9.907, "beta": 95.34}, "sites": [["Cu", "4i", 0.1424, 0, 0.3988], ["Ge", "4i", 0.43, 0, 0.2212], ["Se", "4i", 0.1356, 0, 0.9173], ["Se", "4i", 0.3533, 0, 0.4342], ["Se", "4i", 0.3848, 0, 0.7621]], "relaxed_in": "r²SCAN+rVV10", "starting_structure": "a calculated one from the Alexandria database"}, "values": {"band_gap_eV": 0.0}, "ground_state": {"method": "r²SCAN+rVV10", "program": "dft", "energy_above_hull_meV_per_atom": 62, "band_gap_eV": 0.0, "magnetic_order": "none"}, "run_times": {"this_property": ["HSE06 single point with band energies (10 atoms, 96 k-points, bands at 8 k-points): 46 s on 16 vCPUs (AMD EPYC).", "HSE06 single point (10 atoms, 96 k-points): 43 s on 16 vCPUs (AMD EPYC).", "Together these used 24 vCPU-minutes."]}}